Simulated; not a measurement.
{"formula": "EuGdAuTe3", "space_group": "P2_1/m", "property": "a calculation that gave no result", "of": {"calculation": "a Mössbauer calculation", "settings": {"element": "Gd"}}, "method": {"name": "a Mössbauer calculation, for the crystal as relaxed in r²SCAN+rVV10", "program": "dft"}, "notes": ["The remaining notes are on the crystal's structure and ground state.", "r²SCAN can make the volume of a compound of divalent Eu 5% too small."], "caution": "The crystal's structure or ground state is in some doubt; see the notes after the results.", "structure": {"cell": {"a": 8.476, "b": 4.328, "c": 10.177, "beta": 103.41}, "sites": [["Eu", "2e", 0.2086, 0.25, 0.2782], ["Gd", "2e", 0.6827, 0.25, 0.1699], ["Au", "2e", 0.0905, 0.25, 0.5872], ["Te", "2e", 0.0689, 0.25, 0.8557], ["Te", "2e", 0.5818, 0.25, 0.852], ["Te", "2e", 0.7195, 0.25, 0.4748]], "relaxed_in": "r²SCAN+rVV10", "starting_structure": "a calculated one from the Open Quantum Materials Database"}, "ground_state": {"method": "r²SCAN+rVV10", "program": "dft", "energy_above_hull_meV_per_atom": 5, "magnetic_order": "ferromagnetic", "kind_of_order_is_decided_in_this_method": false}, "notes_on_the_results": {"notes": ["The electrons settled in another state when they were calculated again.", "The remaining notes are on the crystal's structure and ground state.", "The magnetic order is undecided, since the lowest states are too close to rank with confidence.", "r²SCAN puts europium's filled 4f states too high, which often closes a gap, and then makes its magnetic order unreliable. In that functional the crystal's electrons nearly fill whole bands, so the real one may well be a semiconductor.", "r²SCAN+rVV10 can choose the wrong magnetic order in a metal."]}, "run_times": {"this_calculation": ["r²SCAN+rVV10 single point with electric field gradients, with its SCF unconverged, 2 runs (12 atoms, 540 k-points, spin-polarised): 24 to 27 min each on 16 vCPUs (Intel Xeon).", "r²SCAN+rVV10 single point with electric field gradients, 4 runs (12 atoms, spin-polarised): from 16 min to 38 min (both of those: 240 k-points) on 32 vCPUs (Intel Xeon), summing to 99 min.", "Together these used 67 vCPU-hours."]}}